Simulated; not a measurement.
{"formula": "Ba2CaF8", "space_group": "C2/m", "property": "magnetic moments under pressure", "method": {"name": "r²SCAN, from cells of slightly less and more volume with the shape and atoms relaxed, at 0 K", "program": "dft", "known_error": "In our tests of r²SCAN on three strongly magnetic metals, the net moment's fall with pressure was within 12% of the measured one in two of them, but three times too small in YFe₂, and in 29 crystals whose d ln m/d ln V was 1 or more, another meta-GGA found no magnetic order in half, and typically differed by a factor of two in the rest."}, "notes": ["The remaining notes are on the crystal's structure and ground state.", "The crystal's structure is within 0.1 Å of space group Immm.", "r²SCAN can give a metal moments that are too large, or that the real one lacks, and can choose the wrong order."], "caution": "Some of these results are doubtful; see the notes after them.", "structure": {"cell": {"a": 18.562, "b": 4.295, "c": 4.681, "beta": 104.55}, "sites": [["Ba", "4i", 0.3303, 0, 0.3297], ["Ca", "2a", 0, 0, 0], ["F", "4i", 0.1083, 0, 0.3585], ["F", "4i", 0.1092, 0, 0.8649], ["F", "4i", 0.2633, 0, 0.7629], ["F", "4i", 0.4996, 0, 0.2341]], "relaxed_in": "r²SCAN", "starting_structure": "a calculated one from the Alexandria database"}, "values": {"log_moment_slope_with_log_volume": null, "hydrostatic_bulk_modulus_GPa": null}, "ground_state": {"method": "r²SCAN", "program": "dft", "energy_above_hull_meV_per_atom": 77, "magnetic_order": "ferromagnetic", "kind_of_order_is_decided_in_this_method": false}, "notes_on_the_results": {"notes": ["Under pressure the cell's shape doesn't follow smoothly, so the numbers that follow may be far off, and don't count as results. With 2% less and more volume (steps of 0.02 in ln V), and the shape and atoms relaxed, in the same magnetic order, the pressure changes by +0.44 and −1.32 GPa, which is a bulk modulus of 44.0 GPa. Each 1% of volume changes a by 0.75%, b by 0.08% and c by 0.41%, and the angles too. The integral of the spin density's size, which is 0.20 μB per atom, changes by −0.26% when squeezed and by +0.09% when stretched, so d ln m/d ln V is 0.09. The net moment doesn't change.", "Its elastic constants didn't settle whether the structure is mechanically stable, and these results are for it with its symmetry kept.", "The remaining notes are on the crystal's structure and ground state.", "The magnetic order is undecided, since the lowest states are too close to rank with confidence.", "The crystal's carriers and moments are those of holes in its anions' p bands. A functional without exact exchange spreads such holes too far, and so can a hybrid on the same symmetric structure. A real crystal would probably trap them, on single anions or in bonds between two, and not be a magnetic metal."]}, "run_times": {"this_property": ["r²SCAN relaxation in a fixed cell, 9 runs (11 atoms, 512 k-points, spin-polarised): from 29 s (5 steps) to 64 s (7 steps) on 16 vCPUs (AMD EPYC), summing to 6.7 min."]}}